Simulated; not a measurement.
{"formula": "Ba2CaGa2As4", "space_group": "C2/m", "property": "relaxed structure and formation energy", "method": {"name": "r²SCAN+rVV10", "program": "dft", "known_error": "On compounds with a large volume per atom in our tests, it missed measured formation enthalpies by 0.06 eV per atom and volumes by 1.7% on average. Its competing phases and elements may have used any of our builds. Put on one zero, their energies agreed within 0.13 meV per atom in nine of ten, but about one magnetic run in fifty ended in another state."}, "notes": ["A learned potential took the relaxation's first steps, and DFT finished it. No distortion of lower symmetry was looked for, except any that an order of spins or orbitals brings, so the crystal may be unstable against one.", "The hull is built from a list of measured and predicted phases of these elements, in the same method. Most of those were relaxed by a learned potential and then loosely by DFT, which in a few left the potential's cell as it was.", "A label such as As1 counts that element's sites, in the structure's order.", "The formation energy is relative to bcc Ba, fcc Ca, α-Ga and grey As.", "Our list of phases has no other structure of this formula, so none was compared."], "caution": "Some of these results are doubtful; see the notes after them.", "values": {"formation_energy_eV_per_atom": -1.067, "energy_above_hull_meV_per_atom": 6, "cohesive_energy_eV_per_atom": 3.84, "band_gap_eV": 0.21, "gap_is_direct": false, "least_direct_gap_eV": 0.28, "density_g_per_cm3": 5.22, "volume_Å3_per_atom": 26.66, "magnetic_order": "none", "dimensions_of_bonding": 3, "is_polar": false, "nearest_neighbours_Å": {"Ga–As": 2.4, "Ca–As": 2.96, "Ba–As": 3.3}, "neighbours": {"Ba": "7 As at 3.30 to 3.54 Å", "Ca": "6 As (4 at 2.96 and 2 at 3.17 Å) [CaAs₆ octahedron]", "Ga": "4 As (1 at 2.40, 2 at 2.56 and 1 at 2.63 Å) [GaAs₄ tetrahedron, angles 101 to 117°]", "As1": "3 Ga (2 at 2.56 and 1 at 2.63 Å), 1 Ca at 3.17 Å and 3 Ba (2 at 3.42 and 1 at 3.54 Å)", "As2": "1 Ga at 2.40 Å, 2 Ca at 2.96 Å and 4 Ba (2 at 3.30 and 2 at 3.39 Å)"}, "shortest_distances_of_other_pairs_Å": {"Ga–Ga": 3.3, "Ca–Ga": 3.41, "Ba–Ga": 3.75, "Ba–Ba": 3.81}, "lowest_mixture_of_other_formulas": [{"formula": "Ba7Ga4As9", "space_group": "Pmmn", "share_of_atoms": 0.593, "formation_energy_eV_per_atom": -1.121, "structure_is_from": "the Materials Project"}, {"formula": "Ca3Ga2As4", "space_group": "Pnnm", "share_of_atoms": 0.333, "formation_energy_eV_per_atom": -1.043, "structure_is_by_analogy": true}, {"formula": "BaGa2As2", "space_group": "P2_1/c", "share_of_atoms": 0.074, "formation_energy_eV_per_atom": -0.814, "structure_is_from": "the Materials Project"}], "energy_above_that_mixture_meV_per_atom": 6}, "structure": {"cell": {"a": 15.885, "b": 4.15, "c": 7.72, "beta": 109.42}, "sites": [["Ba", "4i", 0.1259, 0, 0.5521], ["Ca", "2a", 0, 0, 0], ["Ga", "4i", 0.3338, 0, 0.023], ["As", "4i", 0.2106, 0, 0.1816], ["As", "4i", 0.4784, 0, 0.255]], "relaxed_in": "r²SCAN+rVV10", "before_relaxation": {"source": "a calculated one from the Alexandria database", "space_group": "C2/m", "cell": {"a": 16.041, "b": 4.282, "c": 7.694, "beta": 109.18}, "sites": [["Ba", "4i", 0.1281, 0, 0.5567], ["Ca", "2a", 0, 0, 0], ["Ga", "4i", 0.3335, 0, 0.0207], ["As", "4i", 0.2095, 0, 0.1817], ["As", "4i", 0.4801, 0, 0.2578]]}}, "notes_on_the_results": {"notes": ["With a gap as narrow as this crystal's, r²SCAN+rVV10 can put the wrong valley lowest, as it does in Ge.", "Through its 7 As, Ba shares faces with 3 Ba and 1 Ca, edges with 4 Ba, 1 Ca and 3 Ga, and corners with 6 Ca and 7 Ga. Through its 6 As, Ca shares faces with 2 Ba, edges with 2 Ba, 2 Ca and 4 Ga, and corners with 12 Ba and 2 Ga. Through its 4 As, Ga shares edges with 3 Ba, 2 Ca and 2 Ga, and corners with 7 Ba, 1 Ca and 2 Ga (Ga–As–Ga 108°).", "No moments survive from a start with parallel spins.", "The band gap is indirect, from a point near k = (1, 0.1, 0) to the zone-boundary point k = (1, 0, −0.5). The least direct gap lies at the zone-boundary point k = (1, 0, −0.5). Here k is in the reciprocal axes of the conventional cell.", "In r²SCAN+rVV10, a gap as narrow as this crystal's is often half the real one, or less."]}, "run_times": {"relaxation_and_ground_state": ["The learned potential PET-MAD, first guess at the structure, which DFT may not use (9 atoms): 16 s on 4 vCPUs (Intel Xeon).", "r²SCAN+rVV10 single point, 4 runs (9 atoms): from 9 s (60 k-points, light settings) to 20 s (160 k-points) on 4 vCPUs (AMD EPYC), summing to 56 s.", "r²SCAN+rVV10 relaxation (9 atoms, 80 k-points, 6 steps): 11 s on 16 vCPUs (AMD EPYC).", "r²SCAN+rVV10 single point with band energies, 2 runs (9 atoms, 96 k-points): 9 s (bands at 41 k-points) and 12 s (bands at 178 k-points) on 16 vCPUs (AMD EPYC).", "r²SCAN+rVV10 single point with band energies (9 atoms, 96 k-points, bands at 15 k-points): 14 s on 4 vCPUs (AMD EPYC).", "Together these used 14 vCPU-minutes."]}}